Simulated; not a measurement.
{"formula": "Mn3FeS4", "space_group": "P-43m", "property": "magnetic ground state among collinear orders", "method": {"name": "r²SCAN", "program": "dft", "known_error": "On insulators without a U in our tests, it told rightly whether a magnet has a net moment or is an antiferromagnet in 124 of 135, missed measured ordered moments by 0.4 μB on average, and gave an order to 9 of 22 that really have none. Its competing phases and elements may have used any of our builds. Put on one zero, their energies agreed within 0.13 meV per atom in nine of ten, but about one magnetic run in fifty ended in another state."}, "notes": ["The moments are spins alone, and a site's is that within a sphere whose radius is about 0.4 of its atom's shortest bond.", "r²SCAN's large moments can open a gap in a chalcogenide or pnictide of Fe, Co or Ni that is really a metal, as FeSe is, though a real gap may also be over twice as wide."], "caution": "Some of these results are doubtful; see the notes after them.", "values": {"magnetic_order": "ferrimagnetic", "kind_of_order_is_decided_in_this_method": true, "net_moment_μB_per_formula_unit": 1.0, "magnetisation_T": 0.066, "site_moments_μB": {"Mn": [3.99, -4.04], "Fe": -3.01, "S": -0.03}, "list_of_orders": [{"order": "the ground state's order (spins opposed in 2/3 of the Fe–Mn pairs at 2.84 Å)", "energy_meV_per_magnetic_atom": -59}, {"order": "Fe opposed to Mn (spins opposed in all of the Fe–Mn pairs at 2.84 Å)", "energy_meV_per_magnetic_atom": 0}, {"order": "spins opposed in 1/3 of the Fe–Mn pairs at 2.84 Å", "energy_meV_per_magnetic_atom": 44}, {"order": "spins opposed in half of the Fe–Mn pairs at 2.84 Å", "energy_meV_per_magnetic_atom": 65}]}, "structure": {"cell": {"a": 5.613}, "sites": [["Mn", "3c", 0, 0.5, 0.5], ["Fe", "1b", 0.5, 0.5, 0.5], ["S", "4e", 0.2606, 0.2606, 0.2606]], "relaxed_in": "r²SCAN", "starting_structure": "a calculated one from the Open Quantum Materials Database"}, "ground_state": {"method": "r²SCAN", "program": "dft", "energy_above_hull_meV_per_atom": 91}, "notes_on_the_results": {"notes": ["By their coarse meshes of k-points, the list's energies can be several meV off.", "Spins are opposed in 2/3 of the Fe–Mn pairs at 2.81 Å and in 2/3 of the Mn–Mn pairs at 3.97 Å.", "This is the lowest state found from 13 collinear starts. The list's distances and energies, per Mn or Fe atom, are from rougher runs with fewer k-points, on the structure to which parallel spins first relaxed. With the two compared states relaxed and with the full k-points, this state lies 35 meV per Mn or Fe atom below the state that parallel spins led to. Some spins of a parallel start turned over by themselves, so there is no relaxed parallel state to compare with. In the list, the states at 0 and +65 are metals.", "The state that parallel spins led to gains 35 meV per Mn or Fe atom on leaving the crystal's symmetry, under which the electrons share a degenerate level's orbitals equally. That comes from filling some of those orbitals rather than others, together with the distortion, and mostly from the filling if the atoms hardly move. The comparison of the orders allows for it.", "In its magnetic order, a distortion strains the crystal by up to 1.4% and shifts atoms by up to 0.02 Å, which is averaged out in the structure that is given. Before that averaging, 2/3 of Mn has 4 S at 2.39 Å and 1/3 has 4 S at 2.42 Å."]}}